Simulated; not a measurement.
{"fragment": "Al(CH3)Cl2", "formula": "AlCH3Cl2", "face": "D0₂₃-ZrAl₃(110)", "about": "Part of a network of reactions for the thermal atomic layer deposition of ZrAl3 on itself. The slab was cut from the crystal at rev-vdW-DF2's lattice (a = 4.007, c = 17.296 Å), and is 8.6 Å thick, with its lowest 57% of atoms held and Al outermost. In rev-vdW-DF2 it had the lowest surface energy of 26 endings of 5 low-index faces that aren't polar, each in its smallest cell, at chemical potentials midway between those of the film's equilibria with its two neighbouring solids. In rev-vdW-DF2's tests of this slab with Cl, CO and an adatom, a finer k-mesh than the energies' moved an energy of adsorption by up to 0.03 eV (1.9%), a wider cell (where the site was the same) by 0.01 eV (0.7%), and more held layers by 0.05 eV (3.6%), where the percentages are of those energies' mean size. The film is taken to be this form of the crystal, though it may grow in another, or be amorphous.", "method": "Plane-wave PAW DFT. rev-vdW-DF2 made the structures and vibrations, from starts that learned potentials proposed, and r²SCAN+rVV10, optB88-vdW and RPBE are single points on those structures. optB88-vdW is close kin to rev-vdW-DF2, so their agreement shows little, and RPBE has no dispersion, so it binds large fragments too weakly. A star marks what is adsorbed. Each fragment is alone in its cell on a clean face, where a film that grows is crowded and rough. Energies are electronic, with no zero-point energy unless they say so. The slab is Al66Zr18, with its lowest 48 atoms held, in a cell of 1.47 nm² by 25 Å, with a dipole correction. Its k-mesh is 2×2 shifted for structures and 3×3 shifted for energies, which are extrapolated from a Gaussian smearing of 0.2 eV. Each energy had a search for lower electronic states. rev-vdW-DF2's also tested for a magnet, and the other methods have spin only where it found one. Free molecules and solids were relaxed in rev-vdW-DF2 too, in cells and meshes of their own, and each method has one cutoff for them and the slab. Atoms count as bonded within 1.22 times the sum of their covalent radii plus 0.1 Å, and hollows of different stacking aren't told apart. Wavenumbers are with the slab held still, so by the reduced mass the stretch of a bond to one of its atoms is too low, by up to about half where that atom is much the lighter.", "search": "The learned potential PET-MAD relaxed 112 starts, which were made by docking it at random sites. It then tried 64 changes to the lowest. Another learned potential relaxed 144 more starts. DFT relaxed 5 of the proposed structures.", "known_errors": ["Against 9 binding energies of H, O and small molecules on Ru, Rh and Ir, derived from measurements, the mean absolute error was 0.33 eV (29% of the mean size) in rev-vdW-DF2, 0.49 (43%) in r²SCAN+rVV10, 0.33 (29%) in optB88-vdW and 0.29 (25%) in RPBE. In rev-vdW-DF2, all of them were too strong. RPBE's error is mostly that of NH₃ and two alkanes, which it binds too weakly or not at all. In rev-vdW-DF2, 7 differences between them of over 0.2 eV (0.61 on average) were 25% off, and 100% had the right sign. So rev-vdW-DF2 missed our pass mark (0.2 eV and 25%, with differences under 50% off and 85% right in sign). Trends between faces are barely tested. No measured case had a halogen, a precursor or a large ligand, or was on Mo or a compound.", "In all 26 whole reactions that were checked against tabulated enthalpies (of metal halides, carbonyls and RuO₄), all four methods put the way from the gaseous precursor to the film too far uphill, by a mean 1.6 to 1.9 eV a molecule (47% to 57% of the mean size). Their spread doesn't show this error, and how it's shared among the steps is unknown.", "A random 75 early fragments were searched again, about three times as hard and from another seed. In rev-vdW-DF2 that found a state over 0.1 eV lower (3% of a mean formation energy) in 6 of them, by at most 0.8 eV. The larger ones among them had had about 50 to 65 starts on PET-MAD, where later ones have 112."], "first_starts_that_became_something_else_on_PET-MAD": {"AlCl2* + CH3*": 2, "Al(CH3)Cl* + Cl*": 2}, "adsorption_energy_eV": {"reaction": "Al(CH3)Cl2(g) → Al(CH3)Cl2*", "rev-vdW-DF2": -1.93, "r²SCAN+rVV10": -2.04, "optB88-vdW": -1.92, "RPBE": -1.11, "range": "0.93 eV, 53% of their mean size (0.12 eV without RPBE)", "signs": "agree"}, "formation_energy_eV": {"reaction": "Al(solid) + CH4(g) + 2 HCl(g) → Al(CH3)Cl2* + 1.5 H2(g)", "rev-vdW-DF2": -3.46, "r²SCAN+rVV10": -3.59, "optB88-vdW": -3.7, "RPBE": -2.53, "range": "1.17 eV, 35% of their mean size (0.24 eV without RPBE)", "signs": "agree"}, "desorption": {"about": "Whole, by detailed balance with an ideal gas, assuming that every collision sticks with no barrier, on 15 sites a nm². It may react sooner. The adsorbate's atoms vibrate harmonically on a rigid slab, with imaginary modes and those under 50 cm⁻¹ raised to that, which understates the entropy of what is loosely bound.", "°C": [200, 300, 400], "rev-vdW-DF2_zero_point_change_on_adsorbing_eV": 0.0, "free_energy_of_adsorption_at_10_Pa_eV": {"rev-vdW-DF2": [-0.63, -0.37, -0.11], "r²SCAN+rVV10": [-0.74, -0.48, -0.22], "optB88-vdW": [-0.61, -0.35, -0.09], "RPBE": [0.2, 0.46, 0.71]}, "log10_rate_constant_per_s": {"rev-vdW-DF2": [-2.8, 0.6, 3.0], "r²SCAN+rVV10": [-4.0, -0.3, 2.2], "optB88-vdW": [-2.6, 0.8, 3.1], "RPBE": [6.0, 7.8, 9.1], "range": [10.0, 8.1, 6.9], "range_without_RPBE": [1.4, 1.1, 0.9]}}, "in_rev-vdW-DF2": {"bonded": "Al to 4 Al and 1 Zr; Cl to 1 Al (×2)", "bonds_to_the_slab_Å": {"Al1–Zr(s)": [2.93], "Al1–Al(s)": [2.95, 3.05, 3.07, 3.13], "Cl6–Al(s)": [2.33], "Cl7–Al(s)": [2.36]}, "own_bonds_Å": {"Al1–C2": 1.97, "C2–H3": 1.1, "C2–H4": 1.1, "C2–H5": 1.1, "Al1–Cl6": 2.43, "Al1–Cl7": 2.38}, "bader_charge_e": -1.08, "bader_charges_e": {"Al1": 1.39, "C2": -0.7, "H3": -0.01, "H4": -0.01, "H5": 0.01, "Cl6": -0.88, "Cl7": -0.88}, "work_function_eV": {"clean": 4.21, "with_it": 4.51}, "d_band_centre_of_the_bonded_atoms_when_clean_eV": 1.24, "largest_move_of_a_slab_atom_Å": 0.15, "wavenumbers_cm-1": "50 64 65 90 119 129 150 159 182 211 269 288 606 639 648 1174 1387 1390 2919 2991 3002", "poses_and_their_eV_above_it_on_the_structures_mesh": [["Al to 4 Al and 1 Zr; Cl to 1 Al (×2)", 0.0], ["Al to 2 Al and 1 Zr; Cl to 1 Al (×2)", 0.06], ["Al to 4 Al and 1 Zr; Cl to 1 Al (×2)", 0.16], ["Al to 3 Al and 1 Zr; C to 1 Al; Cl to 1 Al (×2)", 0.29]], "structure_Å": "Al1 0.00 0.00 1.46; C2 -1.02 -0.96 2.85; H3 -2.11 -0.88 2.69; H4 -0.77 -2.04 2.87; H5 -0.79 -0.55 3.84; Cl6 2.24 -0.18 2.38; Cl7 -0.31 2.25 2.17; Zr(s) 0.10 -0.10 -1.46; Al(s) 2.56 -0.56 0.10; Al(s) 0.60 -2.60 -0.05; Al(s) -2.51 0.43 -0.35; Al(s) -0.47 2.53 -0.17"}, "run_times": ["a search for a fragment's poses with the learned potential PET-MAD (91 atoms): 528 s on 16 vCPUs (AMD EPYC).", "relaxations with a learned potential, and not DFT (91 atoms): 29 s on one shared H100.", "rev-vdW-DF2 relaxation of a slab, 6 runs (84 to 91 atoms): 34 to 244 s each on 16 vCPUs (AMD EPYC, Intel Xeon).", "rev-vdW-DF2 single point on a slab, with a search for lower electronic states, 4 runs (84 to 91 atoms): 63 to 404 s each on 16 vCPUs (AMD EPYC, Intel Xeon).", "r²SCAN+rVV10 single point on a slab, with a search for lower electronic states, 2 runs (84 to 91 atoms): 99 to 256 s each on 16 vCPUs (AMD EPYC, Intel Xeon).", "optB88-vdW single point on a slab, with a search for lower electronic states, 2 runs (84 to 91 atoms): 56 to 192 s each on 16 vCPUs (AMD EPYC, Intel Xeon).", "RPBE single point on a slab, with a search for lower electronic states, 2 runs (84 to 91 atoms): 31 to 39 s each on 16 vCPUs (AMD EPYC).", "rev-vdW-DF2 force constants of an adsorbate by finite differences in the DFT code, 2 runs (91 atoms): 573 to 906 s each on 16 vCPUs (AMD EPYC, Intel Xeon)."]}